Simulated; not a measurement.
{"fragment": "CH2C(C)CH2", "formula": "C4H4", "face": "Mo(111)", "about": "Part of a network of reactions for the thermal atomic layer deposition of Mo on itself. The slab was cut from the crystal at rev-vdW-DF2's lattice (a = 3.149 Å), and is 9.7 Å thick, with its lowest 50% of atoms held. In rev-vdW-DF2 its surface energy is 8% above that of the lowest face that was tried, (110). In rev-vdW-DF2's tests of this slab with Cl, CO and an adatom, a finer k-mesh than the energies' moved an energy of adsorption by up to 0.03 eV (1.5%), a wider cell (where the site was the same) by 0.010 eV (0.6%), and more held layers by 0.06 eV (3.7%), where the percentages are of those energies' mean size.", "method": "Plane-wave PAW DFT. rev-vdW-DF2 made the structures and vibrations, from starts that learned potentials proposed, and r²SCAN+rVV10, optB88-vdW and RPBE are single points on those structures. optB88-vdW is close kin to rev-vdW-DF2, so their agreement shows little, and RPBE has no dispersion, so it binds large fragments too weakly. A star marks what is adsorbed. Each fragment is alone in its cell on a clean face, where a film that grows is crowded and rough. Energies are electronic, with no zero-point energy unless they say so. The slab is Mo84, with its lowest 42 atoms held, in a cell of 1.20 nm² by 25 Å, with a dipole correction. Its k-mesh is 2×2 shifted for structures and 3×3 shifted for energies, which are extrapolated from a Gaussian smearing of 0.2 eV. Each energy had a search for lower electronic states. rev-vdW-DF2's also tested for a magnet, and the other methods have spin only where it found one. Free molecules and solids were relaxed in rev-vdW-DF2 too, in cells and meshes of their own, and each method has one cutoff for them and the slab. Atoms count as bonded within 1.22 times the sum of their covalent radii plus 0.1 Å, and hollows of different stacking aren't told apart. Wavenumbers are with the slab held still, so by the reduced mass the stretch of a bond to one of its atoms is too low, by up to about half where that atom is much the lighter.", "search": "The learned potential PET-MAD relaxed 112 starts, which were made by docking it at random sites. It then tried 64 changes to the lowest. Another learned potential relaxed 144 more starts. DFT relaxed 3 of the proposed structures.", "known_errors": ["Against 9 binding energies of H, O and small molecules on Ru, Rh and Ir, derived from measurements, the mean absolute error was 0.33 eV (29% of the mean size) in rev-vdW-DF2, 0.49 (43%) in r²SCAN+rVV10, 0.33 (29%) in optB88-vdW and 0.29 (25%) in RPBE. In rev-vdW-DF2, all of them were too strong. RPBE's error is mostly that of NH₃ and two alkanes, which it binds too weakly or not at all. In rev-vdW-DF2, 7 differences between them of over 0.2 eV (0.61 on average) were 25% off, and 100% had the right sign. So rev-vdW-DF2 missed our pass mark (0.2 eV and 25%, with differences under 50% off and 85% right in sign). Trends between faces are barely tested. No measured case had a halogen, a precursor or a large ligand, or was on Mo or a compound.", "A random 75 early fragments were searched again, about three times as hard and from another seed. In rev-vdW-DF2 that found a state over 0.1 eV lower (3% of a mean formation energy) in 6 of them, by at most 0.8 eV. The larger ones among them had had about 50 to 65 starts on PET-MAD, where later ones have 112."], "first_starts_that_became_something_else_on_PET-MAD": {"cyclo[C(CH2)CCH2]*": 3, "cyclo[C(C)CH2CH2]*": 1}, "formation_energy_eV": {"reaction": "4 CH4(g) → CH2C(C)CH2* + 6 H2(g)", "rev-vdW-DF2": 2.86, "r²SCAN+rVV10": 3.21, "optB88-vdW": 2.96, "RPBE": 4.33, "range": "1.47 eV, 44% of their mean size (0.35 eV without RPBE)", "signs": "agree"}, "in_rev-vdW-DF2": {"bonded": "C to 4 Mo; C to 1 Mo (×2); C to 2 Mo; H to 1 Mo", "bonds_to_the_slab_Å": {"C1–Mo(s)": [2.15, 2.19, 2.26, 2.29], "C2–Mo(s)": [2.29], "C3–Mo(s)": [2.29], "C6–Mo(s)": [2.36, 2.39], "H7–Mo(s)": [2.06]}, "own_bonds_Å": {"C1–C2": 1.46, "C2–C3": 1.41, "C3–H4": 1.09, "C3–H5": 1.1, "C2–C6": 1.49, "C6–H7": 1.14, "C6–H8": 1.1}, "bader_charge_e": -1.54, "bader_charges_e": {"C1": -0.9, "C2": -0.08, "C3": -0.24, "H4": 0.03, "H5": 0.04, "C6": -0.37, "H7": -0.05, "H8": 0.02}, "work_function_eV": {"clean": 4.27, "with_it": 4.09}, "d_band_centre_of_the_bonded_atoms_when_clean_eV": -0.16, "largest_move_of_a_slab_atom_Å": 0.16, "wavenumbers_cm-1": "158 180 232 303 332 364 464 519 588 620 631 772 868 959 1014 1102 1230 1272 1373 1422 2539 2966 3006 3105", "poses_and_their_eV_above_it_on_the_structures_mesh": [["C to 4 Mo; C to 1 Mo (×2); C to 2 Mo; H to 1 Mo", 0.0], ["C to 4 Mo; C to 1 Mo; C to 2 Mo (×2)", 0.1], ["C to 4 Mo; C to 1 Mo; C to 2 Mo (×2)", 0.12]], "structure_Å": "C1 0.00 0.00 0.49; C2 0.55 0.86 1.54; C3 1.62 0.34 2.31; H4 2.16 0.98 3.01; H5 1.68 -0.74 2.48; C6 0.26 2.32 1.53; H7 -0.83 2.43 1.84; H8 0.81 2.86 2.31; Mo(s) -0.31 0.86 -1.49; Mo(s) 0.55 -1.72 -0.69; Mo(s) -1.96 -1.03 0.03; Mo(s) 2.25 0.27 0.11; Mo(s) 1.29 2.81 -0.57; Mo(s) -1.28 3.29 0.02"}, "run_times": ["a search for a fragment's poses with the learned potential PET-MAD (92 atoms): 473 s on 16 vCPUs (AMD EPYC).", "relaxations with a learned potential, and not DFT (92 atoms): 22 s on one shared H100.", "rev-vdW-DF2 relaxation of a slab, 4 runs (84 to 92 atoms): 71 to 422 s each on 16 vCPUs (Intel Xeon).", "rev-vdW-DF2 single point on a slab, with a search for lower electronic states, 4 runs (84 to 92 atoms): 55 to 1,199 s each on 16 vCPUs (AMD EPYC, Intel Xeon).", "r²SCAN+rVV10 single point on a slab, with a search for lower electronic states, 2 runs (84 to 92 atoms): 183 to 729 s each on 16 vCPUs (AMD EPYC, Intel Xeon).", "optB88-vdW single point on a slab, with a search for lower electronic states, 2 runs (84 to 92 atoms): 81 to 98 s each on 16 vCPUs (AMD EPYC, Intel Xeon).", "RPBE single point on a slab, with a search for lower electronic states, 2 runs (84 to 92 atoms): 168 to 224 s each on 16 vCPUs (Intel Xeon).", "rev-vdW-DF2 force constants of an adsorbate by finite differences in the DFT code, 2 runs (92 atoms): 520 to 546 s each on 16 vCPUs (AMD EPYC)."]}